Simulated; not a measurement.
{"formula": "MgTiSn(PO4)3", "space_group": "R3c", "property": "magnetic ground state among collinear orders", "method": {"name": "r²SCAN+U (U = 1.4 eV on Ti)", "program": "dft", "known_error": "On oxides and halides with a U in our tests, it told rightly whether a magnet has a net moment or is an antiferromagnet in 158 of 184, missed measured ordered moments by 0.3 μB on average, and gave an order to 10 of 11 that really have none. Its competing phases and elements may have used any of our builds. Put on one zero, their energies agreed within 0.13 meV per atom in nine of ten, but about one magnetic run in fifty ended in another state."}, "notes": ["The moments are spins alone, and a site's is that within a sphere whose radius is about 0.4 of its atom's shortest bond.", "The values with spin–orbit coupling rest on a further run, with no atom moved and the spins started along c. All the others leave it out.", "A U can give moments to a compound with one d electron that really has none, as it does the metal SrVO₃, and VO₂, whose ions really pair."], "caution": "Some of these results are doubtful; see the notes after them.", "structure": {"cell": {"a": 8.684, "c": 20.731}, "sites": [["Mg", "6a", 0, 0, -0.0003], ["Ti", "6a", 0, 0, 0.1394], ["Sn", "6a", 0, 0, 0.3516], ["P", "18b", -0.0012, 0.2975, 0.2446], ["O", "18b", 0.013, 0.1789, 0.9208], ["O", "18b", 0.1304, 0.4647, 0.9732], ["O", "18b", 0.1409, 0.4605, 0.8517], ["O", "18b", 0.1637, 0.4832, 0.2374]], "relaxed_in": "r²SCAN+U (U = 1.4 eV on Ti)", "starting_structure": "a calculated one from the Materials Project"}, "values": {"magnetic_order": "ferromagnetic", "kind_of_order_is_decided_in_this_method": false, "net_moment_μB_per_formula_unit": 1.0, "magnetisation_T": 0.052, "site_moments_μB": {"Ti": 0.71}, "with_spin_orbit": {"sizes_of_spin_moments_μB": {"Ti": 0.71}, "net_spin_moment_μB_per_formula_unit": 1.0}, "without_it_on_the_same_k_points": {"sizes_of_spin_moments_μB": {"Ti": 0.71}, "net_spin_moment_μB_per_formula_unit": 1.0}, "list_of_orders": [{"order": "parallel spins", "energy_meV_per_magnetic_atom": 0}, {"order": "spins opposed in 1/3 of the Ti–Ti pairs at 6.09 Å", "energy_meV_per_magnetic_atom": 0.1}, {"order": "spins opposed in half of the Ti–Ti pairs at 6.09 Å", "energy_meV_per_magnetic_atom": 0.1}, {"order": "spins opposed in 2/3 of the Ti–Ti pairs at 6.09 Å", "energy_meV_per_magnetic_atom": 0.1}, {"order": "spins opposed in all of the Ti–Ti pairs at 6.09 Å", "energy_meV_per_magnetic_atom": 0.2}]}, "ground_state": {"method": "r²SCAN+U", "program": "dft", "energy_above_hull_meV_per_atom": 39}, "notes_on_the_results": {"notes": ["By their coarse meshes of k-points, the list's energies can be several meV off.", "The lowest orders that were compared lie within 1 meV per magnetic atom of each other, so in this method the crystal would order only below about 10 K, if at all, unless other pairs of spins couple more strongly.", "The magnetic order is undecided, since the lowest states are too close to rank with confidence. One of them has opposed spins and no net moment, and the values are for another.", "This is the lowest state found from six collinear starts. The list's distances and energies, per Ti, are from rougher runs with fewer k-points, on the structure relaxed from parallel spins. The list leaves out the state without moments, which lies at +956.", "The electrons with a U may settle in several states, and this is the lowest that a search found in this cell."]}}